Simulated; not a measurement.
{"step": "CHC* → CH* + C*", "covered_by": "Si*, 15 in the cell, or 12.8 a nm²", "face": "CoSi(100)", "about": "Part of a network of reactions for the thermal atomic layer deposition of CoSi on itself. The slab was cut from the crystal at rev-vdW-DF2's lattice (a = 4.419 Å), and is 7.5 Å thick, with its lowest 50% of atoms held and Co and Si outermost. In rev-vdW-DF2 it had the lowest surface energy, by only 1 to 3%, of 29 endings of 6 low-index faces that aren't polar, each in its smallest cell, at chemical potentials midway between those of the film's equilibria with its two neighbouring solids. In rev-vdW-DF2's tests of this slab with Cl, CO and an adatom, a finer k-mesh than the energies' moved an energy of adsorption by up to 0.008 eV (0.5%), a wider cell (where the site was the same) by 0.005 eV (0.3%), and more held layers by 0.01 eV (0.7%), where the percentages are of those energies' mean size. The clean slab has no moment in rev-vdW-DF2, but r²SCAN+rVV10 has a magnetic state that is 20 meV an atom lower, which isn't used.", "method": "Plane-wave PAW DFT in our DFT code. rev-vdW-DF2 made the structures and vibrations, from starts that learned potentials proposed, and r²SCAN+rVV10, optB88-vdW and RPBE are single points on those structures. optB88-vdW is close kin to rev-vdW-DF2, so their agreement shows little. RPBE has no dispersion, so it binds large fragments too weakly, to the slab and to each other. A star marks what is adsorbed. Energies are electronic, with no zero-point energy unless they say so. PET-MAD ran with D3 dispersion. The slab is Co48Si48, with its lowest 48 atoms held, in a cell of 1.17 nm² by 25 Å, with a dipole correction. Its k-mesh is 2×2 shifted for structures and 3×3 for energies, which are extrapolated from a Gaussian smearing of 0.2 eV. Each energy had a search for lower electronic states. rev-vdW-DF2's also tested for a magnet, and the other methods have spin only where it found one. In a bond or a structure the slab's atoms are marked (s) and the layer's (l), and z is from the slab's highest atom under the layer alone. Atoms count as bonded within 1.22 times the sum of their covalent radii plus 0.1 Å, and hollows of different stacking aren't told apart. Wavenumbers are with the slab held still, so by the reduced mass the stretch of a bond to one of its atoms is too low, by up to about half where that atom is much the lighter. The layer is held still too, so the stretch of a heavy atom's bond to one of its light atoms can be several times too low. The layer serves as the surface. Its atoms stay near their places in the lowest arrangement found in which all touch the slab, and none of the slab's moves by over about 1.8 Å. Each energy is taken against that layer alone. Whatever the equation names is added to the whole layer. Whether such a layer would form, or last at a process's temperature, isn't tested here. Each reactant and product is at its lowest found, in a cell of its own with the whole layer.", "the_layer_alone_in_rev-vdW-DF2": {"copies_by_their_bonds": {"Si to 1 Co and 1 Si": 6, "Si to 1 Co": 6, "Si to 1 Co and 2 Si": 3}, "contacts_of_bonding_length_between_copies": {"Si–Si": 21}}, "search": "The learned potential PET-MAD began 18 scans and 40 guesses with the bonds half made, and refined the lowest. DFT tried 2 of its lowest paths, and a lower one may exist. Moves between sites are taken to be faster than the step.", "known_errors": ["Against 15 barriers of small molecules on Ru, Rh, Ir and NiAl, derived from measurements (three are those of functionals that match molecular beams, one of them RPBE), the mean absolute error was 0.41 eV (46% of the mean size) in rev-vdW-DF2, 0.50 (55%) in r²SCAN+rVV10, 0.35 (39%) in optB88-vdW and 0.16 (18%) in RPBE. On average rev-vdW-DF2 put the 7 from the gas 0.56 eV (77%) too low, the 5 splittings on the surface 0.29 eV (31%) too low and the 3 recombinations 0.28 eV (22%) too high. In rev-vdW-DF2, 29 differences between them of over 0.2 eV (0.87 on average) were 58% off, and 86% had the right sign. So rev-vdW-DF2 missed our pass mark (0.2 eV and 25%, with differences under 50% off and 85% right in sign). RPBE met it. Trends between faces are barely tested. No measured case had a halogen, a precursor or a large ligand, or was on Mo or a silicide.", "That check is of clean faces. Among spectators only two values were checked, water's binding among O on Ru and CO's barrier to burning among O on Rh (with 0.44 of a layer, against the measured 0.5), and the mean absolute error was 0.18 eV (20% of the mean size) in rev-vdW-DF2, 0.33 (37%) in r²SCAN+rVV10, 0.18 (21%) in optB88-vdW and 0.27 (30%) in RPBE. These are too few for a pass.", "A lower arrangement may exist. A fragment that is no step's reactant has seldom had such a start.", "Of 161 random states and tops on covered faces, a search twice as long from another seed found one lower by over 0.1 eV for 29 (18%), by 1.12 eV at most, and only a higher one for 25. It found one for 1 of the 2 that had none.", "In 14 random cases with no spin in the narrower cells, VASP's r²SCAN+rVV10 gave the saddles' heights over their two ends within 0.008 eV of this program's on average (1.0% of their mean size), and 0.04 eV at worst."], "outcome": "The top is a saddle that was converged on DFT's forces, with a negative curvature along its mode. DFT relaxations from its two sides gave the structures before and after it. Those could stop at 0.05 eV/Å, so either may be a shelf and no true minimum.", "top_above_the_reactants_eV": {"covered": {"rev-vdW-DF2": 1.35, "r²SCAN+rVV10": 1.37, "optB88-vdW": 1.31, "RPBE": 1.2, "range": "0.17 eV, 13% of their mean size (0.06 eV without RPBE)"}, "clean": {"rev-vdW-DF2": 1.47, "r²SCAN+rVV10": 1.49, "optB88-vdW": 1.55, "RPBE": 1.78}}, "top_above_the_products_eV": {"covered": {"rev-vdW-DF2": 0.78, "r²SCAN+rVV10": 0.85, "optB88-vdW": 0.78, "RPBE": 0.88, "range": "0.10 eV, 12% of their mean size (0.07 eV without RPBE)"}, "clean": {"rev-vdW-DF2": 0.92, "r²SCAN+rVV10": 0.98, "optB88-vdW": 0.99, "RPBE": 0.75}}, "reaction_energy_eV": {"covered": {"rev-vdW-DF2": 0.57, "r²SCAN+rVV10": 0.52, "optB88-vdW": 0.53, "RPBE": 0.32, "range": "0.25 eV, 52% of their mean size (0.05 eV without RPBE)", "signs": "agree"}, "clean": {"rev-vdW-DF2": 0.55, "r²SCAN+rVV10": 0.52, "optB88-vdW": 0.56, "RPBE": 1.03}}, "rise_of_the_top_from_the_clean_face_eV": {"rev-vdW-DF2": -0.15, "r²SCAN+rVV10": -0.08, "optB88-vdW": -0.19, "RPBE": -0.38, "range": "0.30 eV, 150% of their mean size (0.11 eV without RPBE)", "signs": "agree"}, "rates": {"about": "By transition-state theory, at kT/h over the highest in free energy of the top and the two sides, with no tunnelling, diffusion or count of equivalent paths. Where two fragments meet, a constant is per site, and is to be multiplied by both coverages. The adsorbate's atoms vibrate harmonically on a rigid slab, with imaginary modes and those under 50 cm⁻¹ raised to that, which understates the entropy of what is loosely bound. They leave out the layer's own vibrations and the entropy of its arrangements.", "°C": [200, 300, 400], "forward": {"rev-vdW-DF2_zero_point_change_to_the_top_eV": -0.09, "rev-vdW-DF2_prefactor_over_the_top_at_300_°C_per_s": "1.5e+13", "log10_rate_constant_per_s": {"rev-vdW-DF2": [-0.3, 2.1, 3.8], "r²SCAN+rVV10": [-0.6, 1.9, 3.6], "optB88-vdW": [0.1, 2.5, 4.1], "RPBE": [1.2, 3.4, 4.9], "range": [1.8, 1.5, 1.3], "range_without_RPBE": [0.7, 0.6, 0.5]}}, "backward": {"rev-vdW-DF2_zero_point_change_to_the_top_eV": -0.03, "rev-vdW-DF2_prefactor_over_the_top_at_300_°C_per_s": "6.2e+12", "log10_rate_constant_per_s": {"rev-vdW-DF2": [4.8, 6.2, 7.2], "r²SCAN+rVV10": [3.9, 5.5, 6.6], "optB88-vdW": [4.8, 6.2, 7.2], "RPBE": [3.7, 5.3, 6.4], "range": [1.1, 0.9, 0.8], "range_without_RPBE": [0.9, 0.7, 0.6]}}}, "in_rev-vdW-DF2": {"apart": {"CHC*": "C to 1 Co and 2 Si; C to 2 Si", "CH*": "C to 2 Si", "C*": "C to 1 Co and 4 Si"}, "along_the_path": {"before": {"eV_against_the_top_on_the_structures_mesh": -0.66, "parting_C1–C2_Å": 1.59, "bonded": "C to 1 Co and 4 Si; C to 2 Si"}, "top": {"eV_against_the_top_on_the_structures_mesh": 0.0, "parting_C1–C2_Å": 2.3, "bonded": "C to 1 Co and 3 Si; C to 2 Si"}, "after": {"eV_against_the_top_on_the_structures_mesh": -1.5, "parting_C1–C2_Å": 3.28, "bonded": "C to 1 Co and 4 Si; C to 3 Si"}}, "at_the_top": {"bonds_to_the_slab_Å": {"C1–Si(l)": [1.92, 1.94], "C1–Si(s)": [2.03], "C1–Co(s)": [2.18], "C2–Si(l)": [1.83, 1.85]}, "own_bonds_Å": {"C2–H3": 1.1}, "bader_charge_e": -3.31, "bader_charges_e": {"C1": -1.89, "C2": -1.48, "H3": 0.06}, "work_function_eV": {"the_layer_alone": 4.51, "with_it": 4.37}, "wavenumbers_cm-1": "377i 288 379 611 621 628 673 907 3032", "structure_Å": "C1 0.00 0.00 1.59; C2 -0.71 1.57 3.11; H3 -0.65 1.31 4.17; Si(s) 0.45 -0.76 -0.23; Co(s) -0.60 1.48 0.11; Si(l) -0.92 -1.68 1.65; Si(l) 1.81 0.68 1.43; Si(l) -2.15 1.45 1.98; Si(l) 0.48 2.47 2.02"}}, "notes_on_the_results": {"doubts": ["C* moves an atom of the slab or the layer by 0.78 Å, so it doesn't simply lie on the face as that was cut.", "C* on the clean face moves an atom of the slab by 0.83 Å, so it doesn't simply lie on the face as that was cut."]}, "run_times": ["a search for a fragment's layers with the learned potential PET-MAD (120 atoms): 4,148 s on 16 vCPUs (AMD EPYC).", "anneals by molecular dynamics, and relaxations with a learned potential, and not DFT (111 atoms): 168 s on one shared H100.", "relaxations with a learned potential, and not DFT (111 atoms): 1 s on one shared H100.", "rev-vdW-DF2 relaxation of a slab in our DFT code, 4 runs (111 atoms): 69 to 130 s each on 16 vCPUs (AMD EPYC, Intel Xeon).", "rev-vdW-DF2 single point on a slab in our DFT code, with a search for lower electronic states, 4 runs (111 to 114 atoms): 29 to 859 s each on 16 vCPUs (AMD EPYC, Intel Xeon).", "a search for a fragment's poses with the learned potential PET-MAD (114 atoms): 353 s on 16 vCPUs (Intel Xeon).", "a search for a step's saddles with the learned potential PET-MAD (114 atoms): 447 s on 16 vCPUs (AMD EPYC).", "rev-vdW-DF2 search for a saddle and its ends in our DFT code, with the learned potential PET-MAD choosing the steps (114 atoms): 1,880 s on 16 vCPUs (Intel Xeon).", "r²SCAN+rVV10 single point on a slab in our DFT code, with a search for lower electronic states, 2 runs (111 to 114 atoms): 169 to 332 s each on 16 vCPUs (AMD EPYC, Intel Xeon).", "optB88-vdW single point on a slab in our DFT code, with a search for lower electronic states, 2 runs (111 to 114 atoms): 62 to 195 s each on 16 vCPUs (AMD EPYC, Intel Xeon).", "RPBE single point on a slab in our DFT code, with a search for lower electronic states, 2 runs (111 to 114 atoms): 80 to 119 s each on 16 vCPUs (AMD EPYC, Intel Xeon).", "rev-vdW-DF2 force constants of an adsorbate by finite differences in our DFT code (114 atoms): 820 s on 16 vCPUs (Intel Xeon)."]}